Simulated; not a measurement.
{"formula": "CoB", "space_group": "Pnma", "property": "relaxed structure and ground state", "method": {"name": "r²SCANh", "program": "dft", "in_general": "The crystal is relaxed with density functional theory in a plane-wave PAW code, using r²SCANh, a hybrid of r²SCAN with a tenth of exact exchange, with spin. DFT starts from a learned potential's guess (PET-MAD or PET-OMat) where that lies near the starting structure, and from the starting structure too where the guess goes far. A few collinear magnetic orders are tried wherever a moment survives, and the relaxation keeps the starting symmetry unless such an order lowers it. All this is at 0 K, for perfectly ordered crystals, without zero-point energy, spin–orbit coupling, a Hubbard U or long-range dispersion forces. Here r²SCAN relaxes each crystal first and searches its magnetic orders. r²SCANh then relaxes it again on a coarser k-mesh, and its energy is corrected to the usual mesh by the change that r²SCAN shows between the two. That leaves an error of about 2 meV per atom in an insulator, and up to 20 in a metal. Where both functionals give a crystal no moments and a gap of over 0.15 eV, and r²SCAN shows that the coarser mesh displaces its structure, that is corrected in the same way.", "caveats": ["The hcp Co that was compared keeps the crystal's symmetry. In our tests in HSE06, a state of its d orbitals with lower symmetry lay up to 0.11 eV per atom below that, though still above fcc Co.", "If this gap lies between the filled and the empty d levels of Co, a hybrid may overstate it, since in pyrite HSE06 sets such levels over 1 eV farther apart than GW does (Zhang and Jiang, 2021, Front. Chem. 9, 747972)."]}, "notes": ["The hcp Co that was compared keeps the crystal's symmetry. In our tests in HSE06, a state of its d orbitals with lower symmetry lay up to 0.11 eV per atom below that, though still above fcc Co."], "structure": {"cell": {"a": 5.062, "b": 3.045, "c": 3.863}, "sites": [["Co", "4c", 0.1772, 0.25, 0.1285], ["B", "4c", 0.0322, 0.25, 0.6262]], "relaxed_in": "r²SCANh", "starting_structure": "a measured one from the Crystallography Open Database", "before_relaxation": {"space_group": "Pnma", "cell": {"a": 5.243, "b": 3.037, "c": 3.948}, "sites": [["Co", "4c", 0.18, 0.25, 0.125], ["B", "4c", 0.037, 0.25, 0.64]]}}, "values": {"volume_Å3_per_atom": 7.44, "density_g_per_cm3": 7.78, "formation_energy_eV_per_atom": -0.144, "band_gap_eV": 0.1, "least_direct_gap_eV": 0.14, "magnetic_order": "none"}, "measured": ["Measured at an unlisted temperature: a = 5.243 Å, b = 3.037 Å and c = 3.948 Å (Wyckoff, Crystal Structures, volume 1, 1963; COD 9008945). The relaxed volume is 5.3% smaller. In the measured cell, the relaxed fractional coordinates put every atom within 0.06 Å of its measured place."], "notes_on_the_results": {"notes": ["Relaxed CoB: space group Pnma, 8 atoms in the primitive cell, 7.44 Å³ per atom, 7.78 g/cm³", "Neighbours: Co has 7 B at 2.05 to 2.12 Å and 8 Co (2 at 2.55, 4 at 2.57 and 2 at 2.70 Å). B has 2 B at 1.84 Å (112° apart) and 7 Co at 2.05 to 2.12 Å.", "Formation energy: −0.144 eV per atom, from ferromagnetic fcc Co (space group Fm-3m; r²SCANh puts this form 136 meV per atom lower than hcp Co) and α-rhombohedral B (space group R-3m).", "Magnetism: no moments. No lower state with moments came from a search in r²SCAN, or from a start with high spins in r²SCANh.", "r²SCAN had relaxed the crystal to 7.55 Å³ per atom.", "Band gap (r²SCANh): 0.10 eV, indirect, from a point near k = (0.29, 0.22, 0) to Γ. The least direct gap is 0.14 eV, at Γ. If this gap lies between the filled and the empty d levels of Co, a hybrid may overstate it, since in pyrite HSE06 sets such levels over 1 eV farther apart than GW does (Zhang and Jiang, 2021, Front. Chem. 9, 747972). Here k is in the reciprocal axes of the conventional cell. On this structure r²SCAN has no gap."]}, "run_times": {"this_calculation": ["r²SCAN single point, 11 runs (8 atoms): from 4 s (250 k-points) to 17 s (504 k-points, spin-polarised, light settings) on 4 vCPUs (AMD EPYC), summing to 1.9 min.", "r²SCAN single point, 2 runs (16 atoms, 288 k-points, spin-polarised, light settings): 7 to 12 s each on 16 vCPUs (AMD EPYC).", "r²SCAN relaxation (8 atoms, 600 k-points, 12 steps): 10 s on 16 vCPUs (AMD EPYC).", "r²SCANh single point, 3 runs (8 atoms): from 19 s (324 k-points) to 23 s (250 k-points, spin-polarised) on 16 vCPUs, summing to 62 s.", "r²SCANh single point (8 atoms, 250 k-points, spin-polarised): 5.5 min on 16 vCPUs (AMD EPYC).", "r²SCANh relaxation (8 atoms, 250 k-points, 7 steps): 44 s on 16 vCPUs (Intel Xeon).", "r²SCAN single point with band energies, 3 runs (8 atoms, 756 k-points): from 6 s (bands at 952 k-points) to 9 s (bands at 951 k-points) on 16 vCPUs, summing to 22 s.", "r²SCAN single point with band energies, 2 runs (8 atoms, 756 k-points): 5 s (bands at 16 k-points) and 6 s (bands at 14 k-points) on 4 vCPUs (AMD EPYC).", "r²SCANh single point with band energies, 6 runs (8 atoms, 324 k-points, bands at 5 k-points): 17 to 32 s each on 16 vCPUs, summing to 2.4 min.", "Together these used 2.9 vCPU-hours."]}}